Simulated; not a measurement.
{"series": "Knocking Al, kicked with any ligands of its own, off bare α-Al₂O₃(0001), along the normal, after a modification (7 in the cell, or 5.1 per nm²)", "what_changes": "the modifier, and with it the site", "about": "These values are gathered from the members' own records, and the series may have further members that aren't given here. A pair of members is compared in the methods that have both. The methods disagree on it if two put it in opposite orders, each by more than any stated margin, and it's otherwise too close to tell if one is within that margin. Signs are counted likewise. A percentage is null where the mean size is within the margin. Agreement between methods doesn't show that they're right.", "quantities": [{"quantity": "the least kick that takes it off, in eV", "methods_and_checks": ["Molecular dynamics in r²SCAN in VASP, on few k-points, with each threshold found to within 3%. Where surfaces are compared, each has one site, chosen for its few bonds to the host, and beside a foreign atom if any is. It needn't be the easiest site. A group's atoms all get the same velocity, and the threshold for a recoil of just one of them could be quite different. A sample was searched again in other functionals. Three thresholds in r²SCAN were checked against electron-beam damage. A threshold's largest part is the energy to free an atom, which was checked by 24 elements' cohesive energies, without zero-point or spin–orbit terms. In r²SCAN those are a mean of 0.36 eV (6%) off, and the differences between elements 0.51 eV (25%), of which 94% have the right sign. The three thresholds meet the marks that were set beforehand, and those differences miss theirs, of 20%. Neither check has a surface of this sort, so it's unchecked."], "members": [{"member": "O replaced by 2 Br: AlBr₂ from atom 109, with 2 bonds to Br", "note": "AlBr₃ leaves. Its own record lists doubts.", "r²SCAN": 2.94}, {"member": "O replaced by 2 Cl: AlCl₂ from atom 111, with 2 bonds to Cl", "note": "AlCl₃ leaves. Its own record lists doubts.", "r²SCAN": 4.14}, {"member": "O replaced by 2 F: AlF from atom 122, with 4 bonds to F and O", "note": "AlF₃ leaves. Its own record lists doubts.", "r²SCAN": 7.46}]}, {"quantity": "the frozen removal energy, in eV", "methods_and_checks": ["In VASP, on few k-points. The energy to take the kicked atoms far away with every atom frozen, theirs and the slab's, as single points on the r²SCAN structure. The slab and the free atoms are each neutral, and each the lowest that a few starting spins led to. The other methods start from r²SCAN's electronic states, and only rVV10 has long-range dispersion. Nothing relaxes, so it's more than a desorption energy. It can't be measured."], "members": [{"member": "O replaced by 2 Br: AlBr₂ from atom 109, with 2 bonds to Br", "note": "Its own record lists doubts.", "r²SCAN": 4.32, "r²SCAN+rVV10": 4.54, "PBEsol": 4.23, "RPBE": 3.58, "HSE06": 4.37}, {"member": "O replaced by 2 Cl: AlCl₂ from atom 111, with 2 bonds to Cl", "note": "Its own record lists doubts.", "r²SCAN": 5.38, "r²SCAN+rVV10": 5.61, "PBEsol": 5.22, "RPBE": 4.51, "HSE06": 5.39}, {"member": "O replaced by 2 F: AlF from atom 122, with 4 bonds to F and O", "note": "Its own record lists doubts.", "r²SCAN": 11.63, "r²SCAN+rVV10": 11.82, "PBEsol": 11.14, "RPBE": 9.95, "HSE06": 11.57}], "agreement": {"margin": 0.1, "all methods": {"on_each_member's_sign": {"agree": 3, "disagree": 0}, "on_each_pair's_order": {"agree": 3, "disagree": 0}}, "r²SCAN+rVV10 against r²SCAN": {"on_each_member's_sign": {"agree": 3, "disagree": 0}, "on_each_pair's_order": {"agree": 3, "disagree": 0}, "mean_difference": 0.213, "mean_absolute_difference_as_percent_of_the_mean_size": 3.0, "mean_absolute_difference_in_changes_between_members_as_percent_of_their_mean_size": 0.5}, "PBEsol against r²SCAN": {"on_each_member's_sign": {"agree": 3, "disagree": 0}, "on_each_pair's_order": {"agree": 3, "disagree": 0}, "mean_difference": -0.247, "mean_absolute_difference_as_percent_of_the_mean_size": 3.5, "mean_absolute_difference_in_changes_between_members_as_percent_of_their_mean_size": 5.5}, "RPBE against r²SCAN": {"on_each_member's_sign": {"agree": 3, "disagree": 0}, "on_each_pair's_order": {"agree": 3, "disagree": 0}, "mean_difference": -1.1, "mean_absolute_difference_as_percent_of_the_mean_size": 15.4, "mean_absolute_difference_in_changes_between_members_as_percent_of_their_mean_size": 12.9}, "HSE06 against r²SCAN": {"on_each_member's_sign": {"agree": 3, "disagree": 0}, "on_each_pair's_order": {"agree": 3, "disagree": 0}, "mean_difference": 0.0, "mean_absolute_difference_as_percent_of_the_mean_size": 0.6, "mean_absolute_difference_in_changes_between_members_as_percent_of_their_mean_size": 1.5}}}]}